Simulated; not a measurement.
{"material": "amorphous Hf₂Si₂O₅N₂", "defect": "interstitial O", "method": "These results are calculated by density functional theory, in the hybrid HSE06 unless a key names another functional. The film is modelled by 6 periodic cells, with no surface, which were chosen from 12 for a low energy, a wide gap and few dangling bonds. First the learned potential PET-MAD-S 1.6 quenched them from the melt at about 70 K/ps, with springs to keep hot anions from pairing. r²SCAN then aged each by keeping whichever of over 100 local disturbances lowered it, and r²SCAN+rVV10 relaxed it to zero stress. Plain r²SCAN then relaxed its atoms once more. Each site is a random hollow of a cell. The film only relaxes about the defect, and isn't melted or annealed with it. The search can move the defect by a bond or more, and to another place at each charge. Our plane-wave PAW DFT code relaxed each charge at fixed volume and spin, first in r²SCAN (500 eV) from distorted starts and from the neighbouring charges' structures, and then in HSE06 (450 eV) from the best of those, at Γ. Spin–orbit coupling and zero-point motion are left out. Charged cells have Kumagai and Oba's correction, and vertical levels that of Gake et al., both in our own code, with the film's dielectric constants from perturbation theory in r²SCAN, at Γ in one to three of its cells.", "known_error": "In our tests, mostly on vacancies, H and main-group guests in oxides and nitrides, a site's thermodynamic level in HSE06 moved by 0.05 eV in VASP at the same structures (root mean square), by 0.2 in a cell four times as large, and by 0.2 with 60% more starts, which moved a mean of six sites by 0.1. Most hardly moved, and a few by 1 eV or more. Those starts moved HSE06's vertical levels by 0.4 eV, and formation energies in both HSE06 and r²SCAN by 0.2, apart from two sites in Si₃N₄. Where we compared them, HSE06's gaps of such cells lay from about 1.5 eV under measured ones (SiO₂ and AlN) to about 1 over (Nb₂O₅), so whether a level near an edge is in a real film's gap isn't settled.", "check_against_measurements": "We found no measured level of an identified defect in an amorphous nitride. In HSE06, eleven vertical levels in amorphous oxides were 0.9 eV from measured absorption, photoemission and detrapping energies (root mean square), which misses our bar of 0.6, though an absorption also has the attraction that these leave out. The error in a change was 1.2 eV, against 2.1 for predicting none. HSE06's thermodynamic levels in two silicate glasses failed against redox potentials in melts: under 80% of pairs were in order, and changes were worse than predicting none. A melt compensates each charge and these cells don't, and the errors follow the defect's charge, by about 1 eV for each unit.", "definitions": "A level is the Fermi level at which two relaxed charges are equal in energy, whatever barrier lies between them. A vertical level keeps the atoms of its first charge, and has no attraction between electron and hole. Each method's edges are its own highest filled and lowest empty levels of the same cell with nothing added. They can be tail states, and they and the film's own traps can lie on the miscoordinated atoms that a fast quench leaves. U is the level at which a charge gains an electron less that at which it loses one. It is given only at sites where every carrier is on or beside the defect, so its mean needn't be the difference of the mean levels. A carrier counts as spread if under about half of it lies in a sphere of 15 atoms' volume. So small a cell can't hold a shallow, hydrogen-like state. A state with no unpaired electron is spin-restricted. Each method has its own state of each charge, which is the lowest that it found, except that one with a spread carrier has to be 0.7 eV lower to count, and one with a carrier trapped elsewhere 0.5 eV. Charges that weren't tried can be lower, as the film itself can trap further carriers. A bond is any contact within 0.45 Å of the covalent radii's sum that no third atom bridges at over 80°. Formation energies have the Fermi level at the method's own valence edge, and exchange atoms with O₂ molecules. They leave out what the glass itself gained, where undoing the defect shows a gain. An atom's spin or share is that in its Voronoi cell.", "charges_tried": ["+1", "0", "−1", "−2"], "site": "6 of 6", "place_angstrom": [7.28, 4.95, 10.26], "the_host_cells_atoms_by_number_of_bonds_in_r2scan": {"Hf": {"5": 5, "6": 11, "7": 4}, "N": {"3": 12, "4": 8}, "O": {"2": 18, "3": 31, "4": 1}, "Si": {"4": 18, "5": 2}}, "structure_before_relaxing_made_from_the_r2scan_host": {"lattice_angstrom": [[11.024, -0.077, -0.093], [-0.079, 11.324, 0.432], [-0.09, 0.417, 10.899]], "positions_angstrom": {"Hf1": [6.09, 1.53, 8.98], "Hf2": [8.43, 10.49, 3.09], "Hf3": [1.58, 3.59, 2.9], "Hf4": [5.06, 10.51, 1.46], "Hf5": [4.3, 9.34, 9.01], "Hf6": [10.62, 0.95, 1.78], "Hf7": [9.83, 2.17, 5.11], "Hf8": [8.04, 10.81, 10.85], "Hf9": [10.64, 4.67, 10.72], "Hf10": [9.04, 4.27, 2.69], "Hf11": [8.97, 3.08, 8.25], "Hf12": [4.2, 6.08, 1.06], "Hf13": [1.22, 7.35, 8.74], "Hf14": [5.39, 2.86, 1.69], "Hf15": [4.66, 0.62, 5.71], "Hf16": [7.58, 7.58, 1.77], "Hf17": [5.88, 6.02, 4.32], "Hf18": [6.83, 9.03, 6.54], "Hf19": [0.62, 0.16, 7.28], "Hf20": [3.32, 4.26, 9.53], "N21": [4.47, 4.18, 0.36], "N22": [9.35, 8.42, 0.52], "N23": [6.38, 4.64, 5.89], "N24": [2.34, 3.89, 4.8], "N25": [6.11, 8.58, 8.34], "N26": [2.77, 8.55, 7.94], "N27": [10.35, 4.59, 8.78], "N28": [3.22, 1.87, 6.71], "N29": [10.28, 10.21, 2.36], "N30": [0.1, 7.03, 10.56], "N31": [4.55, 11.36, 8.29], "N32": [3.53, 11.46, 4.35], "N33": [8.59, 0.63, 0.89], "N34": [2.95, 11.33, 1.57], "N35": [6.99, 7.4, 5.27], "N36": [7.08, 9.57, 1.71], "N37": [0.62, 6.29, 7.1], "N38": [1.99, 0.59, 9.16], "N39": [8.11, 6.02, 3.23], "N40": [8.09, 1.12, 8.86], "O41": [8.86, 3.36, 10.31], "O42": [8.59, 8.53, 3.56], "O43": [5.82, 3.94, 3.45], "O44": [9.76, 11.42, 6.86], "O45": [5.31, 10.02, 5.45], "O46": [4.89, 7.45, 10.23], "O47": [0.99, 9.53, 0.45], "O48": [0.25, 1.16, 10.98], "O49": [2.34, 5.95, 9.48], "O50": [0.98, 5.07, 1.56], "O51": [7.14, -0.26, 6.49], "O52": [7.63, 3.17, 1.69], "O53": [4.08, 6.22, 5.09], "O54": [8.42, 1.95, 6.56], "O55": [4.57, 9.25, 2.95], "O56": [1.57, 3.82, 7.44], "O57": [10.68, 3.61, 3.78], "O58": [8.69, 10.21, 8.87], "O59": [9.91, 6.76, 5.06], "O60": [10.83, 1.75, 8.39], "O61": [9.41, 0.84, 3.57], "O62": [9.27, 7.57, 8.9], "O63": [6.63, 5.94, 8.47], "O64": [1.45, 6.4, 4.51], "O65": [0.75, 8.58, 5.9], "O66": [3.11, 8.83, 5.13], "O67": [4.48, 4.62, 7.97], "O68": [5.93, 1.95, 5.16], "O69": [1.47, 3.31, 10.19], "O70": [11.08, 9.4, 8.26], "O71": [7.42, 7.37, 10.6], "O72": [0.76, 1.85, 5.85], "O73": [6.83, 3.38, 8.17], "O74": [10.47, 2.99, 1.45], "O75": [3.44, 2.48, 2.37], "O76": [6.36, 2.54, 10.73], "O77": [8.83, 8.86, 6.69], "O78": [1.34, 1.47, 2.88], "O79": [6.04, 11.15, 10.55], "O80": [9.16, 5.91, 11.56], "O81": [8.17, 3.26, 4.29], "O82": [3.55, 10.05, 10.79], "O83": [10.08, 3.82, 6.45], "O84": [5.72, 6.71, 2.21], "O85": [4.07, 2.23, 9.29], "O86": [0.35, 7.68, 2.18], "O87": [5.6, 0.86, 1.91], "O88": [3.16, 5.25, 2.84], "O89": [2.58, 7.16, 0.89], "O90": [2.0, 10.73, 6.64], "Si91": [8.4, 0.37, 7.3], "Si92": [9.38, 7.33, 10.55], "Si93": [3.4, 1.16, 8.24], "Si94": [4.08, 9.84, 4.34], "Si95": [0.16, 4.71, 7.44], "Si96": [0.42, 7.02, 5.6], "Si97": [2.19, 9.13, 6.43], "Si98": [6.04, 4.7, 7.55], "Si99": [2.03, 2.91, 6.14], "Si100": [2.28, 10.51, 0.27], "Si101": [2.82, 5.51, 4.44], "Si102": [0.88, 1.87, 9.71], "Si103": [1.08, 6.67, 1.13], "Si104": [9.5, 8.98, 8.13], "Si105": [6.31, 7.25, 9.37], "Si106": [10.78, 8.97, 1.37], "Si107": [2.92, 0.9, 2.57], "Si108": [7.98, 2.14, 0.44], "Si109": [8.48, 7.16, 4.46], "Si110": [6.6, 3.36, 4.82], "O111": [7.28, 4.95, 10.26]}}, "gap_in_hse06_ev": 4.27, "gap_in_r2scan_ev": 3.34, "levels": [{"charges": "+1/0", "above_valence_edge_in_hse06_ev": 0.77, "below_conduction_edge_in_hse06_ev": 3.5, "above_valence_edge_in_r2scan_ev": 0.11}, {"charges": "0/−1", "above_valence_edge_in_hse06_ev": 2.01, "below_conduction_edge_in_hse06_ev": 2.26, "above_valence_edge_in_r2scan_ev": 1.11}, {"charges": "−1/−2", "above_valence_edge_in_hse06_ev": 1.42, "below_conduction_edge_in_hse06_ev": 2.85, "above_valence_edge_in_r2scan_ev": 0.82}, {"charges": "0/−2", "above_valence_edge_in_hse06_ev": 1.72, "below_conduction_edge_in_hse06_ev": 2.56, "above_valence_edge_in_r2scan_ev": 0.96}], "vertical_levels": [{"from_charge": "+1", "to_charge": "0", "above_valence_edge_in_hse06_ev": 3.2, "below_conduction_edge_in_hse06_ev": 1.08}, {"from_charge": "−1", "to_charge": "−2", "above_valence_edge_in_hse06_ev": 2.81, "below_conduction_edge_in_hse06_ev": 1.47}], "u_by_charge_in_hse06_ev": {"0": 1.24, "−1": -0.59}, "states_in_hse06": [{"charge": "+1", "unpaired_electrons": 1, "carriers": "on or beside the defect", "lowest_of_the_charges_tried_at_fermi_levels": "below 0.77 eV", "formation_energy_in_hse06_ev": -1.5, "formation_energy_in_r2scan_ev": -0.97, "correction_included_in_hse06_ev": 0.2, "bonds_of_the_added_O": "N at 1.36, Hf at 2.05, Hf at 2.20 Å", "O_atoms_that_moved_over_1.2_angstrom_and_may_have_moved_the_defect": 1, "new_bonds_between_anions": ["N21–O111 at 1.36 Å"], "atoms_with_most_spin": [{"atom": "N21", "spin": 0.75, "from_the_added_atom_angstrom": 1.4, "bonds": "O at 1.36, Hf at 2.19, Hf at 2.26 Å"}, {"atom": "O111", "spin": 0.18}], "other_minima": [{"uncorrected_energy_over_this_in_hse06_ev": 0.26, "unpaired_electrons": 1}], "unpaired_electrons_tried_in_either_method": [1, 3], "starts": {"HSE06": 2, "r²SCAN": 22}, "largest_force_ev_per_angstrom": 0.021, "relaxed_positions_of_atoms_that_moved_over_0.15_angstrom": {"Hf12": [4.22, 6.33, 1.22], "Hf14": [5.43, 2.74, 1.77], "Hf20": [3.06, 4.21, 9.1], "N21": [4.3, 3.64, 0.13], "O84": [5.72, 6.89, 2.32], "O87": [5.72, 0.79, 2.04], "O111": [5.05, 5.0, 11.53]}}, {"charge": "0", "unpaired_electrons": 0, "carriers": "on or beside the defect", "lowest_of_the_charges_tried_at_fermi_levels": "above 0.77 eV and below 1.72 eV", "formation_energy_in_hse06_ev": -0.73, "formation_energy_in_r2scan_ev": -0.86, "bonds_of_the_added_O": "N at 1.49, Hf at 2.13, Hf at 2.13 Å", "O_atoms_that_moved_over_1.2_angstrom_and_may_have_moved_the_defect": 1, "new_bonds_between_anions": ["N21–O111 at 1.49 Å"], "other_minima": [{"uncorrected_energy_over_this_in_hse06_ev": 0.24, "unpaired_electrons": 0}, {"uncorrected_energy_over_this_in_hse06_ev": 1.5, "unpaired_electrons": 0}], "unpaired_electrons_tried_in_either_method": [0, 2], "starts": {"HSE06": 3, "r²SCAN": 24}, "largest_force_ev_per_angstrom": 0.022, "relaxed_positions_of_atoms_that_moved_over_0.15_angstrom": {"Hf20": [3.19, 4.25, 9.3], "N21": [4.26, 4.1, 0.31], "O111": [5.56, 5.03, 11.37]}}, {"charge": "−1", "unpaired_electrons": 1, "carriers": "on or beside the defect", "formation_energy_in_hse06_ev": 1.29, "formation_energy_in_r2scan_ev": 0.25, "correction_included_in_hse06_ev": -0.01, "bonds_of_the_added_O": "Si at 1.66, Hf at 2.10, Hf at 2.41 Å", "O_atoms_that_moved_over_1.2_angstrom_and_may_have_moved_the_defect": 2, "atoms_with_most_spin": [{"atom": "N21", "spin": 0.84, "from_the_added_atom_angstrom": 2.4, "bonds": "Hf at 2.16, Hf at 2.16, Hf at 2.22 Å"}], "unpaired_electrons_tried_in_either_method": [1], "starts": {"HSE06": 1, "r²SCAN": 20}, "largest_force_ev_per_angstrom": 0.037, "relaxed_positions_of_atoms_that_moved_over_0.15_angstrom": {"Hf2": [8.38, 10.59, 3.2], "Hf3": [1.65, 3.53, 2.73], "Hf4": [4.95, 10.22, 1.48], "Hf5": [4.31, 9.53, 9.21], "Hf6": [10.74, 0.85, 1.78], "Hf7": [9.97, 2.4, 4.96], "Hf9": [10.83, 4.64, 10.65], "Hf10": [9.0, 4.63, 2.64], "Hf14": [5.46, 2.68, 1.76], "Hf15": [5.01, 0.6, 5.74], "Hf16": [7.13, 7.66, 1.5], "Hf18": [6.82, 8.9, 6.72], "Hf20": [3.45, 4.46, 9.42], "N21": [4.32, 4.05, 0.53], "N22": [9.17, 8.24, 0.66], "N24": [2.24, 3.87, 4.69], "N25": [5.91, 8.41, 8.5], "N26": [2.75, 8.66, 8.12], "N28": [3.52, 1.99, 6.45], "N32": [3.73, 11.42, 4.54], "N33": [8.77, 0.77, 0.83], "N34": [2.89, 10.93, 2.06], "N35": [6.97, 7.33, 5.41], "N36": [7.15, 9.68, 1.82], "N38": [1.98, 0.91, 8.62], "N39": [8.09, 6.4, 3.13], "O42": [8.53, 9.0, 4.25], "O44": [9.68, 11.3, 7.03], "O45": [5.41, 9.93, 5.59], "O46": [5.11, 8.61, 11.36], "O47": [0.84, 9.37, 0.6], "O48": [0.95, 0.95, 10.99], "O52": [7.77, 3.25, 1.71], "O54": [8.55, 2.03, 6.46], "O55": [4.73, 9.12, 3.16], "O56": [1.72, 3.84, 7.37], "O57": [10.66, 3.74, 3.52], "O58": [8.64, 10.03, 9.2], "O60": [10.69, 1.77, 8.68], "O61": [9.59, 0.95, 3.52], "O63": [6.85, 5.89, 8.23], "O66": [3.19, 8.79, 5.29], "O67": [4.57, 4.7, 7.83], "O68": [6.27, 1.8, 4.87], "O69": [1.6, 3.36, 10.1], "O71": [7.35, 7.1, 10.57], "O74": [11.02, 2.76, 1.2], "O75": [3.47, 2.33, 2.36], "O77": [8.76, 8.79, 6.92], "O78": [1.39, 1.37, 3.06], "O80": [9.25, 5.78, 11.6], "O81": [8.29, 3.46, 4.24], "O82": [3.23, 10.41, 10.76], "O83": [10.22, 3.88, 6.38], "O84": [5.61, 6.48, 2.36], "O85": [4.12, 2.39, 9.14], "O86": [0.23, 7.56, 2.27], "O87": [5.57, 0.72, 1.82], "Si91": [8.35, 0.52, 7.2], "Si93": [3.48, 1.33, 8.02], "Si94": [4.18, 9.77, 4.5], "Si100": [2.01, 10.49, 0.73], "Si102": [1.06, 1.91, 9.61], "Si104": [9.45, 8.95, 8.35], "Si105": [6.25, 6.95, 9.31], "Si106": [10.58, 8.8, 1.46], "Si107": [2.96, 0.78, 2.82], "Si108": [8.1, 2.27, 0.44], "Si109": [8.44, 7.39, 4.52], "Si110": [6.72, 3.32, 4.71], "O111": [4.91, 6.27, 10.02]}}, {"charge": "−2", "unpaired_electrons": 0, "lowest_of_the_charges_tried_at_fermi_levels": "above 1.72 eV", "formation_energy_in_hse06_ev": 2.71, "formation_energy_in_r2scan_ev": 1.07, "correction_included_in_hse06_ev": 0.25, "bonds_of_the_added_O": "Si at 1.66, Hf at 2.11, Hf at 2.38 Å", "O_atoms_that_moved_over_1.2_angstrom_and_may_have_moved_the_defect": 2, "unpaired_electrons_tried_in_either_method": [0], "starts": {"HSE06": 2, "r²SCAN": 11}, "largest_force_ev_per_angstrom": 0.019, "relaxed_positions_of_atoms_that_moved_over_0.15_angstrom": {"Hf2": [8.36, 10.61, 3.16], "Hf3": [1.68, 3.55, 2.71], "Hf4": [4.9, 10.27, 1.47], "Hf5": [4.36, 9.53, 9.28], "Hf7": [9.94, 2.46, 4.91], "Hf9": [11.19, 4.73, 10.53], "Hf10": [9.0, 4.63, 2.53], "Hf15": [4.98, 0.61, 5.72], "Hf16": [7.11, 7.67, 1.45], "Hf18": [6.83, 8.93, 6.67], "Hf20": [3.49, 4.43, 9.49], "N21": [4.32, 4.08, 0.5], "N22": [9.16, 8.18, 0.7], "N24": [2.19, 3.87, 4.69], "N25": [5.93, 8.48, 8.44], "N26": [2.78, 8.63, 8.14], "N28": [3.47, 1.99, 6.44], "N29": [10.12, 10.24, 2.22], "N30": [0.19, 7.16, 10.66], "N32": [3.67, 11.41, 4.55], "N33": [8.7, 0.83, 0.83], "N34": [2.8, 10.91, 2.1], "N36": [7.13, 9.7, 1.79], "N38": [1.94, 0.89, 8.58], "N39": [8.12, 6.4, 3.07], "O41": [8.81, 3.46, 10.21], "O42": [8.58, 9.02, 4.21], "O44": [9.65, 11.23, 7.05], "O45": [5.47, 9.99, 5.49], "O46": [5.07, 8.72, 11.28], "O47": [0.81, 9.38, 0.56], "O48": [0.91, 0.96, 10.97], "O49": [1.97, 5.75, 9.62], "O52": [7.7, 3.32, 1.64], "O54": [8.57, 2.02, 6.42], "O55": [4.69, 9.13, 3.12], "O57": [10.63, 3.73, 3.44], "O58": [8.7, 10.01, 9.28], "O60": [10.65, 1.77, 8.65], "O61": [9.55, 0.97, 3.49], "O62": [9.24, 7.42, 9.08], "O63": [6.74, 5.9, 8.21], "O66": [3.28, 8.78, 5.35], "O67": [4.52, 4.64, 7.82], "O68": [6.24, 1.84, 4.87], "O69": [1.63, 3.3, 10.04], "O70": [11.05, 9.25, 8.37], "O71": [7.06, 7.05, 10.61], "O74": [11.1, 2.82, 1.08], "O75": [3.41, 2.3, 2.43], "O77": [8.75, 8.74, 6.98], "O78": [1.32, 1.38, 3.06], "O80": [9.33, 5.77, 11.51], "O81": [8.26, 3.48, 4.18], "O82": [3.19, 10.51, 10.74], "O83": [10.19, 3.94, 6.33], "O84": [5.6, 6.52, 2.32], "O85": [4.08, 2.37, 9.13], "O86": [0.28, 7.67, 2.32], "O87": [5.46, 0.76, 1.74], "O89": [2.62, 7.25, 1.01], "Si91": [8.34, 0.54, 7.16], "Si92": [9.5, 7.21, 10.68], "Si93": [3.44, 1.32, 8.0], "Si94": [4.19, 9.78, 4.48], "Si97": [2.28, 9.13, 6.56], "Si98": [6.08, 4.63, 7.42], "Si100": [1.97, 10.51, 0.73], "Si102": [1.02, 1.88, 9.57], "Si103": [1.12, 6.77, 1.25], "Si104": [9.44, 8.9, 8.4], "Si105": [6.12, 6.99, 9.26], "Si106": [10.57, 8.84, 1.45], "Si107": [2.88, 0.76, 2.84], "Si108": [8.01, 2.31, 0.39], "Si109": [8.45, 7.4, 4.46], "Si110": [6.69, 3.35, 4.66], "O111": [4.63, 6.5, 9.8]}}]}